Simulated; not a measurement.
{"formula": "CaGa4Se7", "space_group": "Pmn2_1", "property": "refractive index and optical absorption", "method": {"name": "r²SCAN+rVV10 by independent particles, moved to HSE06's gap, without excitons, local fields, phonons or spin–orbit coupling", "program": "dft", "known_error": "In our tests on 54 crystals with direct gaps over 1.2 eV, it missed the refractive index measured below the gap by 3% on average, while Abbe numbers were about a quarter too high, and absorption near the edge was often only half the measured."}, "notes": ["The onsets share the error of HSE06's gap. In our tests on 150 semiconductors to which it gave 1 to 4 eV, HSE06 missed the measured gap by 0.3 eV on average, and was up to about 1 eV too narrow in ionic ones.", "The remaining notes are on the crystal's structure and ground state.", "The gap in r²SCAN+rVV10 is typically 20 to 30% too narrow, by our tests."], "caution": "Some of these results are doubtful; see the notes after them.", "values": {"refractive_index_at_long_wavelengths": 2.48, "electronic_permittivity": 6.16, "refractive_index_at_589_nm": 2.65, "refractive_index_at_589_nm_by_polarisation": {"along a": 2.72, "along b": 2.61, "along c": 2.63}, "birefringence_at_long_wavelengths": 0.09, "birefringence_at_589_nm": 0.107, "abbe_number": 11, "onset_of_direct_absorption_at_1_per_μm_eV": 3.04, "onset_above_band_gap_eV": 0.18, "onset_of_direct_absorption_at_10_per_μm_eV": 3.48, "direct_absorption_at_589_nm_per_μm": 0, "efficiency_of_an_ideal_solar_cell_0.5_μm_thick_by_direct_absorption_percent": 4.6}, "structure": {"cell": {"a": 15.539, "b": 6.484, "c": 6.319}, "sites": [["Ca", "2a", 0, 0.0787, 0], ["Ga", "4b", 0.1215, 0.6498, 0.2238], ["Ga", "4b", 0.2491, 0.8351, 0.7344], ["Se", "2a", 0, 0.8246, 0.3753], ["Se", "4b", 0.1125, 0.7144, 0.8504], ["Se", "4b", 0.1141, 0.2976, 0.3317], ["Se", "4b", 0.2441, 0.1964, 0.8458]], "relaxed_in": "r²SCAN+rVV10", "starting_structure": "a calculated one from the Alexandria database"}, "ground_state": {"method": "r²SCAN+rVV10", "program": "dft", "energy_above_hull_meV_per_atom": 56, "magnetic_order": "none"}, "notes_on_the_results": {"notes": ["Every transition is moved up by 0.51 eV, which makes the least direct gap 2.89 eV, as in HSE06. The band gap in HSE06 is 2.86 eV, and without phonons nothing is absorbed between the two.", "The transition across r²SCAN+rVV10's least direct gap, at Γ, is allowed: its Kane energy 2|p|²/m is 2.58 eV, as a mean over polarisations (0.00 along a, 3.4 along b and 4.3 along c). That is summed over the 2 transitions within about 0.03 eV of the lowest.", "Some polarisation reaches 1 per μm at 2.94 eV, and at 3.05 eV all of them do, a spread of 0.11 eV. By axis, it is first reached at 3.05 eV along a, 3.02 eV along b and 2.94 eV along c.", "Up to 10 eV, the mean ε₂, smoothed by 0.1 eV, has a peak of 9.6 at 5.7 eV.", "Sunlight (AM1.5G) offers 2.7 mA/cm² above the band gap of 2.86 eV, of which a film 500 nm thick on a mirror, with no reflection at its front, absorbs 2.0. With only the radiative loss of a perfect absorber with that gap, a film's efficiency would be 4.6%.", "Spin–orbit coupling, which is left out, narrows the band gap by 0.06 eV, and may move the onsets by as much."]}, "run_times": {"this_property": ["HSE06 single point with band energies (24 atoms, 18 k-points, bands at 7 k-points): 76 s on 32 vCPUs (Intel Xeon).", "r²SCAN+rVV10 single point with independent-particle optics (24 atoms, 36 k-points, 18-point k-mesh for the optics, 298 bands, k·p interpolation between the k-points): 36 s on 16 vCPUs (AMD EPYC).", "r²SCAN+rVV10 single point with independent-particle optics (24 atoms, 36 k-points, 1 k-point for the optics, 53 empty bands): 26 s on 16 vCPUs (AMD EPYC).", "Together these used 57 vCPU-minutes."]}}